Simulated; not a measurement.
{"formula": "YTiBO5", "space_group": "C2/c", "property": "band gap", "method": {"name": "HSE06, without phonons or spin–orbit coupling, but for the values that name the coupling", "program": "dft"}, "notes": ["HSE06's band edges were sought on its k-mesh, at points where the ground state's bands lie at or near their edges, and where its own levels pointed to a narrower gap. So a place that symmetry doesn't fix is usually taken from those bands, and is only rough.", "Coordinates of k are in the reciprocal axes of the conventional cell."], "values": {"band_gap_eV": 4.37, "gap_type": "indirect, but nearly direct", "valence_top_at": "near k = (0.25, 0, −0.11)", "conduction_bottom_at": "Γ", "least_direct_gap_eV": 4.38, "least_direct_gap_at": "Γ", "band_gap_with_spin_orbit_eV": 4.36}, "structure": {"cell": {"a": 6.247, "b": 8.375, "c": 6.775, "beta": 112.21}, "sites": [["Y", "4e", 0, 0.3424, 0.25], ["Ti", "4a", 0, 0, 0], ["B", "4e", 0, 0.6815, 0.25], ["O", "4e", 0, 0.0827, 0.25], ["O", "8f", 0.1044, 0.2181, 0.6277], ["O", "8f", 0.1717, 0.4279, 0.909]], "relaxed_in": "r²SCAN", "starting_structure": "a calculated one from the Alexandria database"}, "ground_state": {"method": "r²SCAN", "program": "dft", "energy_above_hull_meV_per_atom": 79, "band_gap_eV": 3.17, "magnetic_order": "none"}, "notes_on_the_results": {"notes": ["At their nearest, the two edges' k-points lie 0.25 Å⁻¹ apart.", "The gap with spin–orbit coupling is HSE06's, less the 0.01 eV that the coupling takes from the gap in r²SCAN on this structure."], "on_the_method": {"known_error": "In our tests on 35 oxides of early transition metals to which it gave over 4 eV, HSE06's gap was always wider than the measured one, mostly an edge of absorption, by 1.0 eV on average."}}, "run_times": {"this_property": ["HSE06 single point with band energies (16 atoms, 45 k-points, bands at 5 k-points): 17 s on 16 vCPUs (AMD EPYC).", "r²SCAN+SOC single point with band energies (16 atoms, 63 k-points, with a search for the band edges over many further k-points): 22 s on 16 vCPUs (AMD EPYC).", "Together these used 10 vCPU-minutes.", "Of these, the runs added for a study of the band edges with spin–orbit coupling (methods run: r²SCAN+SOC) used 5.9 vCPU-minutes.", "A calculation may also rest on runs that weren't added for it."]}}